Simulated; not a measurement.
{"formula": "GeVTe3", "space_group": "P-1", "property": "one free layer's structure and bands, and the energy to peel it off the crystal", "method": {"name": "r²SCAN+rVV10, with HSE06 for the gap that is marked so", "program": "dft", "known_error": "Layers with moments or a Hubbard U are all but untested against measurement, and in our tests of r²SCAN+rVV10 on others its exfoliation energies lay within the wide scatter of measurements for three crystals and 35% under the one measurement for a fourth, the gaps of 11 monolayers were on average a fifth narrower than tunnelling spectra give on a substrate (which itself narrows them), and the ionisation energies of three dichalcogenides were within 0.15 eV of the usual values on a substrate, so that with the narrow gaps their affinities came out 0.4 to 0.6 eV too large, while wide-gap BN's ionisation energy was 1.5 eV too small. Those tests were all without HSE06."}, "notes": ["The gap is called direct or indirect in the zone of the layer's magnetic cell.", "Here k is in the reciprocal vectors of the layer's cell.", "The layer's other figures leave out spin–orbit coupling.", "The free layer keeps the order of spins that it has within the crystal, and no other was tried.", "The shortest contact between the crystal's layers is Te–Te.", "The layer was relaxed with about 14 Å of vacuum between its images, keeping its symmetry, and wasn't tested for distortions or unstable vibrations. Its cell is converged to about 0.3% by its stress, with any steps made between relaxations in fixed cells.", "The space group and the ground state are the bulk crystal's, as are the sizes of the errors in the later notes, though their warnings about the method hold for the layer too.", "The remaining notes are on the crystal's structure and ground state.", "r²SCAN+rVV10 can give a metal moments that are too large, or that the real one lacks, and can choose the wrong order."], "caution": "Some of these results are doubtful; see the notes after them.", "values": {"exfoliation_energy_meV_per_Å2": 20.0, "exfoliation_energy_meV_per_atom": 83, "layer_band_gap_eV": 0.26, "layer_gap_is_direct": null, "layer_least_direct_gap_eV": 0.28, "layer_least_direct_gap_at": "Γ", "layer_band_gap_hse06_eV": 1.16, "layer_band_gap_with_spin_orbit_eV": 0.05, "layer_ionisation_energy_eV": 5.25, "layer_electron_affinity_eV": 4.98, "layer_magnetic_order": "antiferromagnetic", "layer_thickness_between_outermost_nuclei_Å": 3.54, "layer_strain_when_freed_percent": {"least": -0.7, "greatest": 0.2}, "layer_spacing_in_the_crystal_Å": 6.81, "shortest_contact_between_layers_Å": 3.97}, "structure": {"free_layer": {"layer_group_in_its_standard_setting": "c2/m11", "cell": {"a": 6.896, "b": 11.956, "gamma": 90.47}, "columns": ["element", "x", "y", "height_Å", "moment_within_its_sphere_μB"], "atoms": [["Ge", 0.0003, 0.9997, -1.193, 0.0], ["Ge", 0.5003, 0.4997, -1.193, 0.0], ["Ge", 0.0002, 0.0008, 1.193, 0.0], ["Ge", 0.5002, 0.5008, 1.193, 0.0], ["V", 0.4934, 0.8324, -0.003, -1.95], ["V", 0.9934, 0.3324, -0.003, 1.95], ["V", 0.007, 0.6681, 0.003, -1.95], ["V", 0.507, 0.1681, 0.003, 1.95], ["Te", 0.3179, 0.6821, -1.771, 0.06], ["Te", 0.8179, 0.1821, -1.771, -0.06], ["Te", 0.3654, 0.0006, -1.742, 0.0], ["Te", 0.8654, 0.5006, -1.742, 0.0], ["Te", 0.3159, 0.3166, -1.721, -0.05], ["Te", 0.8159, 0.8166, -1.721, 0.05], ["Te", 0.1846, 0.1839, 1.721, -0.05], ["Te", 0.6846, 0.6839, 1.721, 0.05], ["Te", 0.1351, 0.4998, 1.742, 0.0], ["Te", 0.6351, 0.9998, 1.742, 0.0], ["Te", 0.1826, 0.8184, 1.771, 0.06], ["Te", 0.6826, 0.3184, 1.771, -0.06]], "relaxed_in": "r²SCAN+rVV10"}, "bulk_crystal": {"cell": {"a": 6.874, "b": 6.901, "c": 7.894, "alpha": 116.16, "beta": 90.18, "gamma": 119.18}, "sites": [["Ge", "2i", 0.0592, 0.1176, 0.1755], ["V", "2i", 0.3403, 0.6597, 0.0033], ["Te", "2i", 0.0807, 0.5321, 0.2529], ["Te", "2i", 0.2745, 0.189, 0.7381], ["Te", "2i", 0.4509, 0.1668, 0.2498]], "relaxed_in": "r²SCAN+rVV10", "starting_structure": "a calculated one from the Alexandria database"}}, "ground_state": {"method": "r²SCAN+rVV10", "program": "dft", "energy_above_hull_meV_per_atom": 44, "magnetic_order": "antiferromagnetic", "kind_of_order_is_decided_in_this_method": false}, "notes_on_the_results": {"notes": ["The layer's gap comes out indirect, with its valence top at Γ and its conduction bottom at k = (0.5, 0), but by under 0.1 eV, too little for the method to settle.", "In HSE06, by the DFT code, at the same positions and without spin–orbit coupling, the layer's gap is 1.16 eV. The crystal's gap in HSE06 is 0.90 eV.", "In the DFT code's r²SCAN+rVV10, the layer's gap is 0.05 eV with spin–orbit coupling and 0.26 eV without. The gaps alone don't show whether it has inverted the bands. The edges weren't searched for, so the gap with it may be narrower. The run with the coupling was started with the spins along the layer's normal.", "The cell given is the layer's magnetic one, with 2 times the area of its chemical cell.", "r²SCAN can give a metal moments that the real one lacks, so the layer's may be false, and so may the gap that it has with them.", "The remaining notes are on the crystal's structure and ground state.", "The magnetic order is undecided, since the lowest states are too close to rank with confidence.", "The ground state's bands, in r²SCAN+rVV10, touch or overlap only slightly, and that functional can close a real gap.", "Spin–orbit coupling takes the ground state's density of states at the Fermi level from 0.09 to 0.23 per eV per atom."]}, "run_times": {"this_property": ["r²SCAN+rVV10 single point, 11 runs (20 atoms, spin-polarised): from 41 s (15 k-points, cell with vacuum) to 3.6 min (400 k-points) on 16 vCPUs, summing to 22 min.", "r²SCAN+rVV10 relaxation in a fixed cell, 5 runs (20 atoms, 40 k-points, spin-polarised, cell with vacuum): from 81 s to 1.8 min (both of those: 4 steps) on 16 vCPUs (Intel Xeon), summing to 7.9 min.", "r²SCAN+rVV10 single point with band energies, 5 runs (20 atoms, spin-polarised, cell with vacuum): from 33 s (12 k-points, bands at 15 k-points) to 3.8 min (15 k-points, bands at 71 k-points) on 16 vCPUs, summing to 12 min.", "HSE06 single point with band energies, 4 runs (20 atoms, spin-polarised): from 59 s (4 k-points, bands at 2 k-points, cell with vacuum) to 3.3 min (24 k-points, bands at 5 k-points) on 32 vCPUs, summing to 7.5 min.", "PBEsol+U single point, 2 runs (20 atoms, 8 k-points, spin-polarised): 21 to 27 s each on 4 vCPUs (AMD EPYC).", "PBEsol+U search for the lowest filling of the orbitals (20 atoms, 8 k-points, spin-polarised, light settings): 9.6 min on 4 vCPUs (AMD EPYC).", "r²SCAN+rVV10+SOC single point with band energies (20 atoms, 12 k-points, bands at 15 k-points, cell with vacuum): 3.8 min on 16 vCPUs (Intel Xeon).", "Together these used 17 vCPU-hours."]}}